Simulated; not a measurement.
{"formula": "HfCo6Al5", "space_group": "Cmmm", "property": "magnetic ground state among collinear orders", "method": {"name": "r²SCAN", "program": "dft", "known_error": "On metals of V to Ni other than oxides and halides in our tests, it told rightly whether a magnet has a net moment or is an antiferromagnet in 82 of 96, made strong magnets' net moments 14% too large on average, and gave moments to 13 of 22 that have no magnetic order. Its competing phases and elements may have used any of our builds. Put on one zero, their energies agreed within 0.13 meV per atom in nine of ten, but about one magnetic run in fifty ended in another state."}, "notes": ["The moments are spins alone, and a site's is that within a sphere whose radius is about 0.4 of its atom's shortest bond.", "A label such as Co1 counts that element's sites, in the structure's order.", "The values with spin–orbit coupling rest on a further run, with no atom moved and the spins started along c. All the others leave it out.", "r²SCAN puts the magnetic metals Cr, Fe and Co too low in energy beside many of their compounds, so one that has been made can seem unstable, most of all where that element is among its competing phases.", "Plain r²SCAN's moments in the antiferromagnetic metals that we tested were about right where the measured ones are large, but 1 to 2 μB too high where those are about 2 μB or less. Plain r²SCAN also gives moments, small or large, to many metals that have no magnetic order."], "caution": "Some of these results are doubtful; see the notes after them.", "structure": {"cell": {"a": 4.129, "b": 12.391, "c": 5.717}, "sites": [["Hf", "2a", 0, 0, 0], ["Co", "4l", 0, 0.5, 0.261], ["Co", "8n", 0, 0.1695, 0.2569], ["Al", "2d", 0, 0, 0.5], ["Al", "4i", 0, 0.3303, 0], ["Al", "4j", 0, 0.3343, 0.5]], "relaxed_in": "r²SCAN", "starting_structure": "a calculated one from the Alexandria database"}, "values": {"magnetic_order": "antiferromagnetic", "kind_of_order_is_decided_in_this_method": true, "net_moment_μB_per_formula_unit": 0.0, "site_moments_μB": {"Co1": [0.78, -0.78], "Co2": [0.79, -0.79]}, "with_spin_orbit": {"sizes_of_spin_moments_μB": {"Co": 0.79}}, "without_it_on_the_same_k_points": {"sizes_of_spin_moments_μB": {"Co": 0.79}}, "list_of_orders": [{"order": "the ground state's order (spins opposed in all of the Co1–Co1 pairs at 2.76 Å, all of the Co2–Co2 pairs at 2.81 Å, none at 2.84 Å and all at 2.97 Å)", "energy_meV_per_magnetic_atom": -27}, {"order": "spins opposed in none of the Co1–Co1 pairs at 2.76 Å, none of the Co2–Co2 pairs at 2.81 Å, half at 2.84 Å and none at 2.97 Å", "energy_meV_per_magnetic_atom": -21}, {"order": "spins opposed in all of the Co1–Co1 pairs at 2.76 Å, all of the Co2–Co2 pairs at 2.81 Å, none at 2.84 Å and none at 2.97 Å", "energy_meV_per_magnetic_atom": -9.7}, {"order": "parallel spins (0.5 μB on Co)", "energy_meV_per_magnetic_atom": 0}]}, "ground_state": {"method": "r²SCAN", "program": "dft", "energy_above_hull_meV_per_atom": 42}, "notes_on_the_results": {"notes": ["By their coarse meshes of k-points, the list's energies can be several meV off.", "Spins are opposed in all of the Co1–Co1 pairs at 2.73 Å and in all of the Co2–Co2 pairs at 2.78 Å. The spins form alternating (001) layers, 2.8 to 3.0 Å apart.", "This is the lowest state found from 35 collinear starts. The list's distances and energies, per Co, are from rougher runs with fewer k-points, on the structure relaxed from parallel spins. With the two compared states relaxed and with the full k-points, this state lies 31 meV per Co below parallel spins. The list leaves out further states, from −2.8 up."]}}